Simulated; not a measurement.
{"material": "bilayer MgCl₂", "family": "bilayers of layered halides, oxides and other crystals", "design": {"layer": "MgCl2"}, "joint": "bilayer MgCl₂", "method": "Two layers in vacuum, at 0 K, with their atoms and lattice relaxed in r²SCAN+rVV10 (PAW, 500 eV, and 700 eV for the lattice). They are also pressed up to 1.2 Å closer and relaxed again, and the lower minimum is kept. Stiffnesses are those between the layers' centres of mass, with each plane of atoms free to move as a whole, and that for shear is the mean of two directions. The parted layers keep the joint's lattice. Where a crystal has two unlike gaps that alternate, only one is calculated. Band gaps are found on a k-mesh, where any spin–orbit shift is r²SCAN's, and any shift to HSE06 is interpolated from a mesh that may be coarser. Energies and forces have no spin–orbit coupling or dipole correction. No other stacking, magnetic order or charge-density wave is sought.", "check_against_measurements": {"summary": "The gap was compared with those of 43 bulk crystals (Crystallography Open Database), 36 of them with halogens outermost. On the 40 that gave a value it was 0.02 Å too wide on average, and 0.11 Å off in a change between two of them, against 1.0 Å for predicting none. Only three had gaps under 2 Å, which came out about 0.16 Å too narrow, and without them the error is 0.09 Å against 0.46. All but one had at most 8 atoms in a layer's cell, as only half of the list does. The comparison leaves out hydroxides, which are unchecked, and five layers with pnictogens outermost that had been compared earlier, one of which was 1.1 Å wider than its bulk crystal. The stiffnesses were compared with 13 crystals' each, nearly all from a bulk crystal's elastic constants or vibrations, which needn't be a bilayer's. A change in the shear stiffness was off by a factor of 2.3, against 2.7 for predicting none, and one in the normal stiffness by a factor of 2.6, which is no better than predicting none. Without that same pnictogen the factors are 1.5 and 1.9. The work of separation is unchecked.", "properties": {"gap between the layers": {"bar": "met", "least_change_taken_as_resolved": "0.35 Å"}}, "failed": {"normal stiffness": "an error in a change of 0.96 in the logarithm, against a bar of 0.25 and 0.88 for predicting no change"}}, "start": "The layers began as they lie in a library's structure of the crystal, in space group 166, which a learned potential had relaxed. Their gap began at 3.39 Å. Once relaxed, they were pressed 1.2 Å closer and relaxed again, which led to the same energy, within 0.002 J/m².", "spins": "The calculation has no spin polarisation.", "k_mesh": [17, 17], "values": {"normal_stiffness_GPa_per_nm": 41.9, "breathing_mode_per_cm": 41.2, "breathing_mode_share_of_rigid_motion": 1.0, "shear_stiffness_GPa_per_nm": 9.6, "shear_modes_per_cm": [19.7, 19.7], "gap_between_outermost_nuclei_angstrom": 3.123, "nearest_atoms": "Cl–Cl", "nearest_distance_angstrom": 3.76, "work_of_separation_J_per_m2": 0.17, "rigid_pull_angstrom_and_J_per_m2": [[-0.3595, 0.0436], [-0.1795, 0.0087], [0.0005, 0.0], [0.1805, 0.0057], [0.3605, 0.0187], [0.5405, 0.0345], [0.7205, 0.0505], [0.9005, 0.0656], [1.0805, 0.0791]], "one_layer_as_it_lies_in_the_joint": {"method": "HSE06 without spin–orbit coupling", "band_gap_eV": 7.5}, "bilayer": {"method": "HSE06 without spin–orbit coupling", "band_gap_eV": 7.33}}, "structure_before_relaxing": {"lattice_angstrom": [[3.687, 0.0, 0.0], [-1.8435, 3.193, 0.0], [0.0, 0.0, 25.92]], "symbols": ["Mg", "Cl", "Cl", "Mg", "Cl", "Cl"], "positions_angstrom": [[0.0, 0.0, 9.902], [1.844, 1.064, 11.265], [0.0, 2.129, 8.538], [1.844, 1.064, 16.018], [0.0, 2.129, 17.382], [0.0, 0.0, 14.655]], "layer": [0, 0, 0, 1, 1, 1]}, "structure": {"lattice_angstrom": [[3.6223, 0.0, 0.0], [-1.8112, 3.137, 0.0], [0.0, 0.0, 22.68]], "symbols": ["Mg", "Cl", "Cl", "Mg", "Cl", "Cl"], "positions_angstrom": [[0.0, 0.0, 8.409], [1.811, 1.046, 9.778], [0.0, 2.091, 7.039], [1.811, 1.046, 14.27], [0.0, 2.091, 15.64], [0.0, 0.0, 12.901]], "layer": [0, 0, 0, 1, 1, 1]}, "run_times": ["r²SCAN+rVV10 relaxation of the lattice in the DFT code, 2 runs (6 atoms): 53 to 88 s each on 4 vCPUs (AMD EPYC).", "r²SCAN+rVV10 relaxation, 3 runs (3 to 6 atoms): 7 to 11 s each on 4 vCPUs (AMD EPYC).", "r²SCAN+rVV10 single points, 6 runs (6 atoms): 39 to 194 s each on 4 vCPUs (AMD EPYC).", "r²SCAN+rVV10 band edges, 4 runs (3 to 6 atoms): 3 to 8 s each on 16 vCPUs (AMD EPYC, Intel Xeon).", "HSE06 band edges, 2 runs (3 to 6 atoms): 9 to 13 s each on 16 vCPUs (AMD EPYC, Intel Xeon)."]}